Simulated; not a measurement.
{"formula": "Mg14MnVO16", "space_group": "P4/mmm", "property": "band gap and magnetic moments under pressure", "method": {"name": "r²SCAN+U (U = 1.7 eV on Mn and 1 eV on V), from cells of slightly less and more volume with the shape and atoms relaxed, at 0 K", "program": "dft", "known_error": "In our tests of r²SCAN on nine mostly stiff crystals without moments, the gap's dE/d ln V was on average 1.0 eV from the measured one and its dE/dP 7 meV per GPa, though a soft crystal's error per GPa can be many times that, and those tests say nothing of a magnet's slopes."}, "notes": ["The remaining notes are on the crystal's structure and ground state.", "In our tests on oxides, the gap in r²SCAN with a U missed measured ones by 0.5 eV on average, and was about as often too wide as too narrow.", "r²SCAN+U can choose the wrong magnetic order, or give one to a crystal that really has none."], "caution": "The crystal's structure or ground state is in some doubt; see the notes after the results.", "values": {"gap_slope_with_pressure_meV_per_GPa": 39.9, "gap_slope_with_log_volume_eV": -6.68, "least_direct_gap_slope_with_log_volume_eV": null, "log_moment_slope_with_log_volume": 0.07, "hydrostatic_bulk_modulus_GPa": 167}, "structure": {"cell": {"a": 8.465, "c": 4.233}, "sites": [["Mg", "2e", 0, 0.5, 0.5], ["Mg", "4k", 0.2506, 0.2506, 0.5], ["Mg", "4l", 0.2521, 0, 0], ["Mg", "4n", 0.2492, 0.5, 0], ["Mn", "1b", 0, 0, 0.5], ["V", "1d", 0.5, 0.5, 0.5], ["O", "1a", 0, 0, 0], ["O", "1c", 0.5, 0.5, 0], ["O", "2f", 0, 0.5, 0], ["O", "4j", 0.25, 0.25, 0], ["O", "4m", 0.2568, 0, 0.5], ["O", "4o", 0.2462, 0.5, 0.5]], "relaxed_in": "r²SCAN+U (U = 1.7 eV on Mn and 1 eV on V)", "starting_structure": "a calculated one from the Materials Project"}, "ground_state": {"method": "r²SCAN+U", "program": "dft", "energy_above_hull_meV_per_atom": 20, "band_gap_eV": 2.39, "magnetic_order": "antiferromagnetic"}, "notes_on_the_results": {"notes": ["With 2% less and more volume (steps of 0.02 in ln V), and the shape and atoms relaxed, in the same magnetic order, the pressure changes by +3.49 and −3.21 GPa, which is a bulk modulus of 167 GPa. Each 1% of volume changes a by 0.33% and c by 0.33%.", "The r²SCAN+U gap changes by +137 meV when squeezed and by −131 meV when stretched, so dE/d ln V is −6.68 eV and dE/dP is 39.9 meV per GPa.", "The least direct gap is given no slope, since the cell folds the bands of a smaller one.", "The integral of the spin density's size, which is 0.25 μB per atom, changes by −0.14% when squeezed and by +0.13% when stretched, so d ln m/d ln V is 0.07.", "The remaining notes are on the crystal's structure and ground state.", "The lowest calculated mixture of competing phases rests on the fitted energy of Mn, with which that metal's compounds are usually off by 0.1 eV for each of its atoms, and seldom by over 0.3. Alloys and other metal-rich compounds of Mn are left out in r²SCAN+U, and one of them might lower the mixture."]}, "run_times": {"this_property": ["r²SCAN+U relaxation in a fixed cell, 5 runs (64 atoms, 5×5×5 k-mesh, spin-polarised): from 45 s to 3.9 min (both of those: 3 steps) on 16 vCPUs, summing to 8.0 min.", "r²SCAN+U single point with band energies, 3 runs (64 atoms, 5×5×5 k-mesh, bands at 26 k-points, spin-polarised): 35 to 77 s each on 16 vCPUs, summing to 3.0 min.", "Together these used 2.9 vCPU-hours."]}}